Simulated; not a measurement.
{"kind": "a ferroelectric domain wall's energy and its barrier to moving", "material": "Hf₀.₅Zr₀.₅O₂ (ordered, in planes that alternate along c)", "phase": "the polar orthorhombic phase (Pca2₁), with its long axis a, its polar and spacer layers of oxygen stacked along b, and its polar axis c. Its non-polar parent is taken as the cubic fluorite", "condition": "a bulk crystal strained across its polar axis, by +2% in both directions, with c relaxed, as in a film", "wall": "180° wall on (010), with the tetragonal pattern reversed and the polar layers shifted by half a cell", "domains": "B is A under the operation (−a,−b,−c) about a cation's site of the cubic fluorite. The tetragonal pattern is the oxygen columns' alternating shift along a.", "route": "As the wall moves, each oxygen stays within its own tetrahedron of cations.", "method": "Plane-wave PAW DFT at 0 K, with no applied field and no zero-point energy, in our DFT code, whose builds are named with the runs below. The main method is r²SCAN+rVV10, on whose forces the structures were relaxed. The periodic cell has 132 sites and two walls, and is 57 Å long. Its first two vectors are the single domain's, and its third was free, under that domain's own stress, so that the energies are enthalpies. The two domains were joined at a plane and relaxed. After a first, narrower search, the learned potential PET-MAD relaxed 180 shaken or shifted copies of one wall, in 2 rounds that each began from the lowest form so far. DFT relaxed 2 forms, that of the first search included, each with the second wall made an image of the first, and the wall's energy is half of the cell's excess. A form was barred if it changed the middle of a domain, moved the wall, left over 11.5 Å with no polar row, had a monoclinic layer or reversed the polarisation more than once. The step is a climbing elastic band of 18 images, on which one wall moves by 5.14 Å to its next like place, everywhere at once. PET-MAD relaxed 12 starting paths, and DFT 2 of them, with steps that the potential proposed. For those starts and steps, a rough term for long-range electric fields was added to the potential. r²SCAN and PBEsol each relaxed the main method's form again, on its own relaxed crystal's lattice, and its band too if that form lasted. The values in LDA and HSE06 are single points on the main method's structures, stretched to each one's own lattice, which tend to agree better than separate relaxations would. Our DFT code's energies are on a 4×4×1 k-mesh through Γ, where the relaxations had it shifted, at a cutoff of 540 eV (510 in HSE06). Its search for lower electronic states was on for each of those points, which were closed shells, without spin. A real wall moves far more easily, by small nuclei and with the help of heat.", "numerical_checks": "In a few early wurtzites and PbTiO₃, VASP's wall energies and barriers on the same structures lay within 3% of these. In 19 walls a search three times as wide changed no energy by over 0.1%, and lowered no barrier by over 3.4 mJ/m² (7%). In short cells of 17 wurtzites and PbTiO₃ the RPA's wall energies lay 3 to 14% over r²SCAN's, and its barriers within 9%. In AgI, CuI and CuBr its energies were 25 to 290% higher, and its barriers up to 41%. In nine fluorites its energies lay within 3%, but for the Pbca wall's, which were about 10 mJ/m² (35 to 71%) lower, and its barriers were up to 54% higher. In longer cells GaN's values moved by under 1%, and the energy and barrier of PbTiO₃'s 90° wall by 1.5 and 11%.", "series": ["The 180° wall on (010), with the tetragonal pattern reversed and the polar layers shifted by half a cell, moving so that each oxygen stays within its own tetrahedron of cations, in bulk Hf₀.₅Zr₀.₅O₂ (ordered, in planes that alternate along c) that is strained across its polar axis, changing the biaxial strain"], "lab_check": "No measured wall energy, barrier or binding energy was found for HfO₂ or ZrO₂, so these values are unchecked. Of the first twelve 180° walls calculated in Hf₀.₅Zr₀.₅O₂, the main method's lowest is the one that is locally Pbca, which is the one that has been imaged (PMC8814215). That is a weak test, since earlier calculations agree. A preprint's line scans find more La at two of HfO₂'s walls than in the domains (arXiv:2603.15041), and our mark, set beforehand, was that La paired with a vacancy binds by over 0.05 eV at more than half of the walls. It does so at four of the six that were calculated, one of them by only 0.07 eV, and the other two give no binding, since the vacancy hops. That too is weak, as it tests only a sign, and our rule for telling a hop was settled after those runs.", "doubts": ["A step of this wall has several routes, often within about a tenth of each other, which the methods rank differently. All follow the main method's here, so another's own barrier can be lower, the LDA's perhaps by a third."], "barrier_to_one_step_mJ_per_m2": {"r²SCAN+rVV10": 297.5, "r²SCAN": 267.6, "PBEsol": 273.6, "LDA": 322.8, "HSE06": 252.4}, "frame": "The wall lies in the xy plane, with the domain A above it and B below, and a step moves it upwards, so that B grows. From the non-polar parent, A's cations are shifted against its anions towards +x, and B's towards −x, and at a 90° wall both towards +z as well. A row is a line of atoms along x.", "in_r²SCAN+rVV10": {"single_domain": {"lattice_Å": {"a": 5.356, "b": 5.14, "c": 5.005}, "tensile_stress_GPa": {"a": 8.1, "b": 8.8, "c": 0.0}, "change_of_polarisation_as_the_wall_passes_by_Berry_phases_µC_per_cm2": 92.3}, "expansion_across_the_wall_pm": 4, "offset_of_A's_cation_lattice_from_B's_along_x_and_y_pm": [-17, 8], "form": "The wall has split in two. The polarisation reverses across one spacer layer, as in the antipolar phase (Pbca), and the extra layer lies within one domain, between polar layers of the same sign.", "rows_across_the_wall": {"columns": "element, height above the wall (Å), shift along x (Å) from the middle of its four cations in the cubic parent", "rows": ["O -6.5 -0.004", "O -6.5 -0.003", "O -3.9 0.577", "O -3.9 0.590", "O -1.3 0.014", "O -1.3 -0.017", "O 1.2 -0.557", "O 1.2 -0.523", "O 3.8 0.002", "O 3.8 -0.035", "O 6.4 -0.170", "O 6.4 -0.030", "O 8.9 -0.443", "O 8.9 -0.470"]}, "bonds_and_charges": {"about": "An ion's neighbours are the counter-ions within 1.27 times the mean of its three shortest bonds.", "in_a_domain": {"Hf": {"ions_by_number_of_neighbours": {"7": 2}, "shortest_mean_longest_bond_Å": [2.05, 2.164, 2.309], "least_and_most_Bader_charge": [2.73, 2.73]}, "Zr": {"ions_by_number_of_neighbours": {"7": 2}, "shortest_mean_longest_bond_Å": [2.047, 2.18, 2.319], "least_and_most_Bader_charge": [2.69, 2.7]}, "O": {"least_and_most_Bader_charge": [-1.36, -1.34]}}, "within_2.9_Å_of_the_wall": {"Hf": {"ions_by_number_of_neighbours": {"7": 3}, "shortest_mean_longest_bond_Å": [2.041, 2.165, 2.401], "least_and_most_Bader_charge": [2.73, 2.74]}, "Zr": {"ions_by_number_of_neighbours": {"7": 3}, "shortest_mean_longest_bond_Å": [2.038, 2.181, 2.423], "least_and_most_Bader_charge": [2.69, 2.7]}, "O": {"least_and_most_Bader_charge": [-1.37, -1.34]}}, "the_same_at_the_top_of_the_step": {"Hf": {"ions_by_number_of_neighbours": {"6": 1, "7": 2}, "shortest_mean_longest_bond_Å": [2.044, 2.153, 2.424], "least_and_most_Bader_charge": [2.71, 2.73]}, "Zr": {"ions_by_number_of_neighbours": {"6": 1, "7": 2}, "shortest_mean_longest_bond_Å": [2.017, 2.184, 2.534], "least_and_most_Bader_charge": [2.69, 2.7]}, "O": {"least_and_most_Bader_charge": [-1.37, -1.34]}}}, "step": {"wall's_area_in_the_cell_Å2": 26.8, "images'_energies_meV": [0, 66, 185, 215, 293, 199, 357, 454, 498, 397, 379, 391, 411, 479, 446, 327, 212, 175, 65, -1], "share_of_the_step's_dipole_by_formal_charges": [0.0, -0.04, -0.11, 0.01, -0.08, 0.12, 0.04, 0.0, 0.03, 0.31, 0.44, 0.51, 0.74, 0.94, 0.97, 0.94, 0.89, 0.9, 0.96, 1.0], "furthest_move": "O, by 1.73 Å", "order": "The cell's 2 moving rows go together."}}, "in_r²SCAN": {"lattice_Å": {"a": 5.371, "b": 5.152, "c": 5.024}, "tensile_stress_GPa": {"a": 7.4, "b": 8.6, "c": 0.0}, "change_of_polarisation_as_the_wall_passes_by_Berry_phases_µC_per_cm2": 86.3}, "in_PBEsol": {"lattice_Å": {"a": 5.347, "b": 5.134, "c": 4.996}, "tensile_stress_GPa": {"a": 7.8, "b": 8.5, "c": 0.0}, "change_of_polarisation_as_the_wall_passes_by_Berry_phases_µC_per_cm2": 93.8}, "band_edges": {"about": "On the k-mesh, with the potentials lined up in the middles of the domains.", "r²SCAN+rVV10": {"gap_of_a_single_domain_eV": 4.488, "gap_of_the_cell_with_walls_eV": 4.224, "shifts_of_its_valence_and_conduction_edges_eV": [0.13, -0.13]}, "HSE06": {"gap_of_a_single_domain_eV": 5.593, "gap_of_the_cell_with_walls_eV": 5.311, "shifts_of_its_valence_and_conduction_edges_eV": [0.14, -0.14]}}, "structure_in_r²SCAN+rVV10": {"about": "The atoms within 5.5 Å of the plane where the domains were joined, in Å.", "cell": [[5.005, 0.0, 0.0], [0.0, 5.356, 0.0], [-0.001, 0.004, 56.617]], "atoms": ["Hf 0.069 -0.204 -5.298", "Zr 2.572 2.817 -5.292", "O 1.875 1.974 -3.547", "O 4.386 0.693 -3.576", "O 1.886 4.651 -4.314", "O 4.400 3.370 -4.289", "Hf 0.033 2.465 -2.560", "Zr 2.534 0.144 -2.564", "O 1.280 1.253 -1.175", "O 3.798 1.355 -1.170", "O 1.249 4.043 -1.574", "O 3.767 3.921 -1.571", "Hf 0.012 -0.205 -0.186", "Zr 2.515 2.815 -0.181", "O 0.661 0.711 1.519", "O 3.176 1.953 1.544", "O 0.697 3.401 0.861", "O 3.208 4.623 0.827", "Hf -0.066 2.510 2.542", "Zr 2.437 0.112 2.535", "O 1.231 1.558 3.863", "O 3.737 1.064 3.896", "O 1.189 4.220 3.667", "O 3.705 3.751 3.682", "Hf 0.040 -0.070 5.027", "Zr 2.513 2.692 5.066"]}, "run_times": ["r²SCAN+rVV10 relaxation of the unit cell in our DFT code, with starts or steps proposed by the learned potential PET-MAD, and its Berry phases, 2 runs (12 atoms): 55 to 82 s each on 8 vCPUs (AMD EPYC).", "r²SCAN+rVV10 relaxations and elastic bands of a clean wall in our DFT code, with starts or steps proposed by the learned potential PET-MAD and a rough term for long-range fields (132 atoms): 10,418 s on 16 vCPUs (AMD EPYC).", "search for a wall's forms by the learned potential PET-MAD, with a rough term for long-range fields, 2 runs (132 atoms): 537 to 982 s each on 16 vCPUs (AMD EPYC).", "r²SCAN+rVV10 relaxation of a clean wall in our DFT code, with starts or steps proposed by the learned potential PET-MAD, 3 runs (132 atoms): 313 to 865 s each on 16 vCPUs (Intel Xeon).", "search for a wall's paths by the learned potential PET-MAD, with a rough term for long-range fields (132 atoms): 1,546 s on 16 vCPUs (AMD EPYC).", "r²SCAN+rVV10 elastic band of a clean wall in our DFT code, with starts or steps proposed by the learned potential PET-MAD and a rough term for long-range fields, 5 runs (132 atoms): 1,372 to 5,318 s each on 16 vCPUs (AMD EPYC).", "r²SCAN+rVV10 single points in our DFT code, with a search for lower electronic states (132 atoms): 811 s on 16 vCPUs (AMD EPYC).", "LDA relaxation of the unit cell in our DFT code, with starts or steps proposed by the learned potential PET-MAD, and its Berry phases, 2 runs (12 atoms): 55 to 66 s each on 8 vCPUs (AMD EPYC).", "LDA single points in our DFT code, with a search for lower electronic states (132 atoms): 340 s on 16 vCPUs (Intel Xeon).", "HSE06 relaxation of the unit cell in our DFT code, with starts or steps proposed by the learned potential PET-MAD, 2 runs (12 atoms): 60 to 121 s each on 8 vCPUs (AMD EPYC).", "HSE06 single points in our DFT code, with a search for lower electronic states (132 atoms): 163 s on one H100.", "r²SCAN relaxation of the unit cell in our DFT code, with starts or steps proposed by the learned potential PET-MAD, and its Berry phases, 2 runs (12 atoms): 61 to 93 s each on 8 vCPUs (AMD EPYC).", "r²SCAN relaxations and elastic bands of a clean wall in our DFT code, with starts or steps proposed by the learned potential PET-MAD and a rough term for long-range fields (132 atoms): 8,236 s on 16 vCPUs (AMD EPYC).", "r²SCAN relaxation of a clean wall in our DFT code, with starts or steps proposed by the learned potential PET-MAD, 2 runs (132 atoms): 357 to 361 s each on 16 vCPUs (Intel Xeon).", "r²SCAN elastic band of a clean wall in our DFT code, with starts or steps proposed by the learned potential PET-MAD and a rough term for long-range fields (132 atoms): 9,267 s on 16 vCPUs (Intel Xeon Platinum 8488C).", "r²SCAN single points in our DFT code, with a search for lower electronic states (132 atoms): 1,133 s on 16 vCPUs (Intel Xeon 6975P-C).", "PBEsol relaxation of the unit cell in our DFT code, with starts or steps proposed by the learned potential PET-MAD, and its Berry phases, 2 runs (12 atoms): 62 to 85 s each on 8 vCPUs (AMD EPYC, Intel Xeon).", "PBEsol relaxations and elastic bands of a clean wall in our DFT code, with starts or steps proposed by the learned potential PET-MAD and a rough term for long-range fields (132 atoms): 10,910 s on 16 vCPUs (AMD EPYC).", "PBEsol relaxation of a clean wall in our DFT code, with starts or steps proposed by the learned potential PET-MAD, 2 runs (132 atoms): 153 to 204 s each on 16 vCPUs (AMD EPYC).", "PBEsol elastic band of a clean wall in our DFT code, with starts or steps proposed by the learned potential PET-MAD and a rough term for long-range fields (132 atoms): 4,563 s on 16 vCPUs (Intel Xeon 6975P-C).", "PBEsol single points in our DFT code, with a search for lower electronic states (132 atoms): 322 s on 16 vCPUs (AMD EPYC)."]}